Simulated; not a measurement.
{"formula": "MoMn2P12", "space_group": "C2/c", "property": "band gap", "method": {"name": "HSE06, without phonons or spin–orbit coupling, but for the values that name the coupling", "program": "dft", "known_error": "In our tests on eight compounds of Cr, Fe, Co or Ni without moments, HSE06's gap was always wider than the measured one, by 0.5 to 2.3 eV, about as much as it lay above plain r²SCAN's."}, "notes": ["HSE06's band edges were sought on its k-mesh, at points where the ground state's bands lie at or near their edges, and where its own levels pointed to a narrower gap. So a place that symmetry doesn't fix is usually taken from those bands, and is only rough.", "Coordinates of k are in the reciprocal axes of the conventional cell."], "structure": {"cell": {"a": 15.977, "b": 5.72, "c": 10.572, "beta": 115.95}, "sites": [["Mo", "4e", 0, 0.1952, 0.25], ["Mn", "8f", 0.1806, 0.3093, 0.0458], ["P", "8f", 0.0332, 0.4548, 0.9266], ["P", "8f", 0.0616, 0.1399, 0.6668], ["P", "8f", 0.1165, 0.0518, 0.5046], ["P", "8f", 0.1532, 0.325, 0.241], ["P", "8f", 0.1781, 0.3239, 0.8366], ["P", "8f", 0.2271, 0.323, 0.5751]], "relaxed_in": "r²SCAN", "starting_structure": "a calculated one from the Materials Project"}, "values": {"band_gap_eV": 0.76, "gap_type": "indirect", "valence_top_at": "Γ", "conduction_bottom_at": "zone-boundary point k = (0.5, 0.5, −0.5)", "least_direct_gap_eV": 1.15, "least_direct_gap_at": "near k = (0.65, 0.44, −0.68)", "band_gap_with_spin_orbit_eV": 0.75}, "ground_state": {"method": "r²SCAN", "program": "dft", "energy_above_hull_meV_per_atom": 11, "band_gap_eV": 0.25, "magnetic_order": "none"}, "notes_on_the_results": {"notes": ["The gap with spin–orbit coupling is HSE06's, less the 0.01 eV that the coupling takes from the gap in r²SCAN on this structure."]}, "run_times": {"this_property": ["HSE06 single point with band energies (30 atoms, 36 k-points, bands at 4 k-points): 37 s on 16 vCPUs (AMD EPYC).", "r²SCAN+SOC single point with band energies (30 atoms, 36 k-points, with a search for the band edges over many further k-points): 39 s on 16 vCPUs (AMD EPYC).", "Together these used 20 vCPU-minutes.", "Of these, the runs added for a study of the band edges with spin–orbit coupling (methods run: r²SCAN+SOC) used 10 vCPU-minutes.", "A calculation may also rest on runs that weren't added for it."]}}